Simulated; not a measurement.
{"formula": "SrAu4Sn", "space_group": "C2/m", "property": "electric field gradients and quadrupole couplings", "method": {"name": "r²SCAN", "program": "dft", "known_error": "These runs use's own PAW data, which differ from the ground state's."}, "notes": ["The gradients are for atoms at rest. Vzz is the tensor's principal value of largest size. A coupling is the size of eQVzz/h, for the isotope's tabulated quadrupole moment Q (Stone, IAEA, INDC(NDS)-0833, 2021). A site's number counts its element's sites in the structure's order.", "Spin–orbit coupling is left out, which can move the gradients at and beside Au and Sn. In our tests it moved some heavy elements' by next to nothing, and Bi's in Bi₂Se₃ by over half."], "caution": "Some of these results are doubtful; see the notes after them.", "structure": {"cell": {"a": 10.696, "b": 7.837, "c": 6.885, "beta": 106.78}, "sites": [["Sr", "4i", 0.1619, 0, 0.7641], ["Au", "4g", 0, 0.25, 0], ["Au", "4i", 0.1519, 0, 0.2552], ["Au", "8j", 0.1212, 0.3093, 0.4269], ["Sn", "4i", 0.4023, 0, 0.2214]], "relaxed_in": "r²SCAN", "starting_structure": "a calculated one from the Alexandria database"}, "values": {"sites": {"Sr": {"Vzz_1e21_V_per_m2": -4.94, "asymmetry": 0.14, "isotope": "87Sr", "quadrupole_coupling_size_MHz": 36.4, "highest_NQR_line_MHz": 6.06}, "Au1": {"Vzz_1e21_V_per_m2": -17.4, "asymmetry": 0.83, "Vzz_axis": "towards a neighbouring Au", "isotope": "197Au", "quadrupole_coupling_size_MHz": 230, "highest_NQR_line_MHz": 128}, "Au2": {"Vzz_1e21_V_per_m2": -16.0, "asymmetry": 0.82, "Vzz_axis": "along b", "isotope": "197Au", "quadrupole_coupling_size_MHz": 212, "highest_NQR_line_MHz": 117}, "Au3": {"Vzz_1e21_V_per_m2": 22.0, "asymmetry": 0.15, "Vzz_axis": "at 80° to its shortest bond (to Au)", "isotope": "197Au", "quadrupole_coupling_size_MHz": 291, "highest_NQR_line_MHz": 146}, "Sn": {"Vzz_1e21_V_per_m2": -6.07, "asymmetry": 0.7}}}, "ground_state": {"method": "r²SCAN", "program": "dft", "energy_above_hull_meV_per_atom": 60, "magnetic_order": "none"}, "notes_on_the_results": {"notes": ["By Löwdin's projections in the DFT code, Au1's d orbitals hold 9.72 electrons, and dxy + dx²−y² − (dxz + dyz)/2 − dz² is +0.01, with z along the axis of Vzz; Au2's d orbitals hold 9.71 electrons, and dxy + dx²−y² − (dxz + dyz)/2 − dz² is −0.01, with z along the axis of Vzz; Au3's d orbitals hold 9.70 electrons, and dxy + dx²−y² − (dxz + dyz)/2 − dz² is −0.04, with z along the axis of Vzz. These counts move charge from anions to cations, so they compare only between sites with like neighbours, and to about 0.03 electron. A positive imbalance makes Vzz more positive, but uneven p orbitals, which aren't counted, often outweigh it.", "The gradient at Au1, Au2 and Au3 is less sure than the known error says. Those of linear gold(I) were 11 to 38% too small, and those of square-planar gold(III) up to 1.9 mm/s off, most of all where the measured one is near zero.", "At Sr and Sn, a coarser mesh of k-points may change the gradient by up to a quarter, or by 0.04 × 10²¹ V/m² where it is small.", "Where the asymmetry is near 1, Vzz's sign and axis say little."]}, "run_times": {"this_property": ["r²SCAN single point with electric field gradients (12 atoms, 768 k-points): 32 s on 16 vCPUs (Intel Xeon).", "r²SCAN single point with electric field gradients on a coarser k-mesh as a check (12 atoms, 384 k-points): 2.0 min on 4 vCPUs (Intel Xeon).", "r²SCAN single point (12 atoms, 384 k-points): 58 s on 16 vCPUs (Intel Xeon).", "Together these used 32 vCPU-minutes."]}}